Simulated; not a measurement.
{"formula": "BaMnSb2", "space_group": "I4/mmm", "property": "surface energy and work function", "of": {"face": "(1 0 5)", "termination": "half a plane of Sb, with Mn at 0.82 Å beneath it as cut"}, "method": {"name": "r²SCAN+rVV10 on a slab", "program": "dft", "known_error": "In our r²SCAN tests on four faces of Fe and Ni, work functions were 0.25 to 1.0 eV too low, and Fe's mean surface energy matched measurement; other magnets' are untested."}, "notes": ["The slab was started in the crystal's magnetic order, and no other was tried at the face.", "The surface stress is rough: in our test on one face of a metal, it went from 0.8 to 1.9 N/m with the mesh and the thickness.", "The moments are sizes, for each element's outermost atoms, however deep those lie. Each is within a sphere whose radius is about 0.4 of its atom's shortest bond, so a change in that bond at the face changes the value by that alone.", "The cut leaves half of one plane on each side, and a face that ends in a whole plane can have very different values.", "The cut breaks 10.9 Ba–Sb (3.56 to 3.59 Å), 2.7 Mn–Mn (3.15 Å), 2.7 Mn–Sb (2.76 Å) and 2.7 Sb–Sb (3.15 Å) bonds per nm², for the two new faces together.", "The slab is bare and stoichiometric. A learned potential (PET-OMat) chose its cut and starting positions, from which r²SCAN+rVV10 relaxed it, with its middle held. A reconstruction may have been missed, and no other thickness was tried.", "The values leave out spin–orbit coupling.", "The remaining notes are on the crystal's structure and ground state.", "A real form can lie above another if it is made at high pressure or temperature. DFT can also misrank two forms, as r²SCAN puts rutile above anatase, and hcp Co above bcc.", "r²SCAN+rVV10 can give a metal moments that are too large, or that the real one lacks, and can choose the wrong order."], "caution": "Some of these results are doubtful; see the notes after them.", "values": {"surface_energy_J_per_m2": 0.66, "work_function_eV": 3.38, "tensile_surface_stress_averaged_over_directions_N_per_m": 0.4, "outer_atoms_move_out_from_slab_middle_A": {"Sb": -0.04}, "moment_within_spheres_of_topmost_atoms_μB": {"Mn": 4.24}, "their_moment_within_spheres_in_the_crystal_μB": {"Mn": 4.16}}, "structure": {"cell": {"a": 4.45, "c": 24.532}, "sites": [["Ba", "4e", 0, 0, 0.1131], ["Mn", "4d", 0, 0.5, 0.25], ["Sb", "4c", 0, 0.5, 0], ["Sb", "4e", 0, 0, 0.3163]], "relaxed_in": "r²SCAN+rVV10", "starting_structure": "a calculated one from the Materials Project", "slab": {"atoms": 64, "thickness_A": 13.2, "surface_cell": {"a": 4.45, "b": 33.12, "gamma": 90.0}}}, "ground_state": {"method": "r²SCAN+rVV10", "program": "dft", "energy_above_hull_meV_per_atom": 10, "magnetic_order": "antiferromagnetic"}, "notes_on_the_results": {"notes": ["The final run, on a finer mesh than the relaxation's, leaves forces of up to 0.08 eV/Å, so the moves are rough.", "Another cut of this face gives 0.66 J/m², as the mean of its two sides.", "The remaining notes are on the crystal's structure and ground state.", "The crystal lies 10 meV per atom above another structure of this formula, one from our own calculations in space group Imm2.", "The ground state's bands, in r²SCAN+rVV10, touch or overlap only slightly, and that functional can close a real gap."]}, "run_times": {"this_property": ["The learned potential PET-OMat, first guess at the structure, which DFT may not use (16 atoms): 10 s on 4 vCPUs (Intel Xeon).", "The learned potential PET-OMat, screening and relaxations of candidate slabs, 3 runs (at most 96 atoms): from 45 s (1 face) to 5.2 min (12 faces) on 16 vCPUs (AMD EPYC), summing to 8.1 min.", "r²SCAN+rVV10 relaxation in a fixed cell, 5 runs (spin-polarised, cell with vacuum): from 80 s (16 atoms, 81 k-points, 5 steps) to 7.5 min (48 atoms, 18 k-points, 6 steps) on 16 vCPUs, summing to 26 min.", "r²SCAN+rVV10 relaxation in a fixed cell (64 atoms, 18 k-points, spin-polarised, cell with vacuum, 7 steps): 5.0 min on 32 vCPUs (AMD EPYC).", "r²SCAN+rVV10 single point, 10 runs (spin-polarised): from 27 s (16 atoms, 507 k-points) to 27 min (64 atoms, 26 k-points, cell with vacuum) on 16 vCPUs, summing to 54 min.", "Together these used 26 vCPU-hours.", "These runs were for 6 cuts of its faces together."]}}